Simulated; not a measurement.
{"formula": "Ga3O3N", "space_group": "P-6", "property": "relaxed structure and formation energy", "method": {"name": "r²SCAN", "program": "dft", "known_error": "On oxides and halides in our tests, it missed measured formation enthalpies by 0.07 eV per atom and volumes by 1% on average. Its competing phases and elements may have used any of our builds. Put on one zero, their energies agreed within 0.13 meV per atom in nine of ten, but about one magnetic run in fifty ended in another state."}, "notes": ["A learned potential took the relaxation's first steps, and DFT finished it. No distortion of lower symmetry was looked for, except any that an order of spins or orbitals brings, so the crystal may be unstable against one.", "The hull is built from a list of measured and predicted phases of these elements, in the same method. Most of those were relaxed by a learned potential and then loosely by DFT, which in a few left the potential's cell as it was.", "A label such as Ga1 counts that element's sites, in the structure's order.", "The formation energy is relative to α-Ga, O₂ molecules and N₂ molecules.", "The relaxed crystal is itself among the listed phases, one from the Materials Project.", "The gap in r²SCAN is typically 20 to 30% too narrow, by our tests."], "values": {"formation_energy_eV_per_atom": -1.606, "energy_above_hull_meV_per_atom": 72, "cohesive_energy_eV_per_atom": 4.72, "band_gap_eV": 1.67, "gap_is_direct": true, "least_direct_gap_eV": 1.67, "density_g_per_cm3": 4.98, "volume_Å3_per_atom": 12.91, "magnetic_order": "none", "dimensions_of_bonding": 3, "is_polar": false, "nearest_neighbours_Å": {"Ga–N": 1.82, "Ga–O": 1.87}, "neighbours": {"Ga1, Ga2 and Ga3": "1 N at 1.82 to 1.85 Å and 3 O at 1.87 to 1.90 Å [GaNO₃ tetrahedron, angles 102 to 117°]", "O1, O2, O3 and O4": "3 Ga at 1.87 to 1.90 Å", "N1 and N2": "3 Ga at 1.82 to 1.85 Å"}, "shortest_distances_of_other_pairs_Å": {"Ga–Ga": 3.07}, "lowest_mixture_of_other_formulas": [{"formula": "Ga2O3", "space_group": "C2/m", "share_of_atoms": 0.714, "formation_energy_eV_per_atom": -2.087, "structure_is_from": "the Materials Project"}, {"formula": "GaN", "space_group": "P6_3mc", "share_of_atoms": 0.286, "formation_energy_eV_per_atom": -0.653, "structure_is_from": "the Materials Project"}], "energy_above_that_mixture_meV_per_atom": 72}, "structure": {"cell": {"a": 8.145, "c": 6.294}, "sites": [["Ga", "3j", 0.2621, 0.0998, 0], ["Ga", "3k", 0.2551, 0.0966, 0.5], ["Ga", "6l", 0.0709, 0.5721, 0.244], ["O", "1a", 0, 0, 0], ["O", "2h", "1/3", "2/3", 0.2698], ["O", "3k", 0.3784, 0.3653, 0.5], ["O", "6l", 0.3347, 0.027, 0.253], ["N", "1b", 0, 0, 0.5], ["N", "3j", 0.0036, 0.6452, 0]], "relaxed_in": "r²SCAN", "before_relaxation": {"source": "a calculated one from the Alexandria database", "space_group": "P-6", "cell": {"a": 8.245, "c": 6.369}, "sites": [["Ga", "3j", 0.2632, 0.1027, 0], ["Ga", "3k", 0.2546, 0.097, 0.5], ["Ga", "6l", 0.0706, 0.5714, 0.2434], ["O", "1a", 0, 0, 0], ["O", "2h", "1/3", "2/3", 0.2693], ["O", "3k", 0.378, 0.3659, 0.5], ["O", "6l", 0.3353, 0.0288, 0.2529], ["N", "1b", 0, 0, 0.5], ["N", "3j", 0.0044, 0.6444, 0]]}}, "notes_on_the_results": {"notes": ["Through its 3 O and 1 N, each Ga shares corners with 8 Ga (Ga–O/N–Ga 113 to 126°).", "Another structure of this formula, one from the Materials Project in space group R-3m, lies 23 meV per atom below the crystal. That structure has a formation energy of −1.629 eV per atom and 10.2 Å³ per atom, and is listed with 14 atoms in its primitive cell. On its own mesh of k-points, that structure's gap is 2.5 eV in r²SCAN.", "No moments survive from a start with parallel spins.", "The band gap is direct, at Γ."]}, "run_times": {"relaxation_and_ground_state": ["The learned potential PET-MAD, first guess at the structure, which DFT may not use (28 atoms): 14 s on 4 vCPUs (AMD EPYC).", "r²SCAN single point (28 atoms, 36 k-points, spin-polarised): 24 s on 4 vCPUs (AMD EPYC).", "r²SCAN single point (28 atoms, 150 k-points): 11 s on 16 vCPUs (AMD EPYC).", "r²SCAN relaxation (28 atoms, 36 k-points, 4 steps): 12 s on 16 vCPUs (AMD EPYC).", "r²SCAN single point with band energies (28 atoms, 36 k-points, bands at 52 k-points): 19 s on 16 vCPUs (AMD EPYC).", "r²SCAN single point with band energies (28 atoms, 36 k-points, bands at 3 k-points): 15 s on 4 vCPUs (AMD EPYC).", "Together these used 15 vCPU-minutes."]}}